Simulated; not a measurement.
{"formula": "FeSnF4", "space_group": "C2/c", "property": "Mössbauer parameters", "of": {"nucleus": "119Sn"}, "method": {"name": "r²SCAN", "program": "dft", "known_error": "In our tests its isomer shifts missed 27 measured ones by 0.12 mm/s on average, and its splittings were typically a quarter off, and too large for tin(II)."}, "notes": ["The parameters are for atoms at rest. Velocities are for the γ ray of 23.87 keV. They are calculated without the U, on the structure and in the magnetic order that r²SCAN+U gave. The splitting has the sign of eQVzz, for the excited level's tabulated quadrupole moment Q of −132 mb (Stone, IAEA, INDC(NDS)-0833, 2021).", "The hyperfine field rests on the calculated magnetic order, leaves out its orbital and dipolar parts, and isn't given as a value. At Sb in Pd₂MnSb it was 15% too large (Phys. Rev. C 13, OSTI 7362589).", "The isomer shift is against CaSnO₃ or SnO₂, from the density at the nucleus by a straight line that is fitted to the measured shifts of 27 sites. How well it ranks similar crystals hasn't been tested.", "Spin–orbit coupling is left out, which can move the gradients at and beside Sn. In our tests it moved some heavy elements' by next to nothing, and Bi's in Bi₂Se₃ by over half.", "The gradients are those of the magnetic state, whose order, uneven filling of the orbitals or slight distortion can give a site a gradient or an asymmetry that the structure's symmetry forbids.", "The remaining notes are on the crystal's structure and ground state.", "In our tests on five chlorides and bromides, the gap in r²SCAN with a U was up to 1.5 eV too narrow. We have tested no fluoride, whose gap may be several eV too narrow.", "r²SCAN+U can choose the wrong magnetic order, or give one to a crystal that really has none."], "caution": "The crystal's structure or ground state is in some doubt; see the notes after the results.", "values": {"sites": {"Sn": {"isomer_shift_mm_per_s": 3.75, "quadrupole_splitting_mm_per_s": 1.43, "Vzz_1e21_V_per_m2": -17.0, "asymmetry": 0.29, "Vzz_axis": "along b", "contact_hyperfine_field_T": null}}}, "structure": {"cell": {"a": 12.819, "b": 4.864, "c": 5.625, "beta": 102.21}, "sites": [["Fe", "4c", 0.25, 0.25, 0], ["Sn", "4e", 0, 0.2439, 0.25], ["F", "8f", 0.0895, 0.4271, 0.9516], ["F", "8f", 0.1924, 0.0549, 0.2774]], "relaxed_in": "r²SCAN+U (U = 2.5 eV on Fe)", "starting_structure": "a calculated one from the Alexandria database"}, "ground_state": {"method": "r²SCAN+U", "program": "dft", "energy_above_hull_meV_per_atom": 24, "magnetic_order": "antiferromagnetic"}, "notes_on_the_results": {"notes": ["At Sn the calculation gives a contact hyperfine field of size 3.8 T.", "By Löwdin's projections, Sn's valence shell holds 1.77 s and 1.11 p electrons, of which the p orbital along the axis of Vzz holds 0.47 electrons, and the two across it 0.32 each on average. These counts move charge from anions to cations, so they compare only between sites with like neighbours, and to about 0.03 electron. In our tests an imbalance of under 0.2 electron followed the gradient poorly. In a few test crystals an s electron was worth about +3.6 mm/s of shift, and a p electron −0.4.", "The remaining notes are on the crystal's structure and ground state.", "The crystal's relaxation moved far from the starting structure.", "The crystal's relaxation began in space group Cc with 12 atoms in the primitive cell, and ended within 0.03 Å of the higher symmetry of space group C2/c.", "Another structure of this formula, one from Alexandria in space group P-1, lies 5 meV per atom below the crystal.", "The electrons with a U may settle in several states, and this is the lowest that a search found in this cell."]}, "run_times": {"this_property": ["r²SCAN single point, 3 runs (24 atoms, spin-polarised): from 22 s (32 k-points) to 61 s (120 k-points) on 16 vCPUs (AMD EPYC), summing to 2.2 min.", "r²SCAN single point with electric field gradients (24 atoms, 120 k-points, spin-polarised): 43 s on 16 vCPUs (AMD EPYC).", "Together these used 47 vCPU-minutes."]}}